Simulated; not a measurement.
{"formula": "Rb3TlCe2Se6", "space_group": "C2/m", "property": "effective masses", "method": {"name": "r²SCAN+rVV10 without spin–orbit coupling or phonons, as the bare bands' conductivity masses, averaged over each edge's carriers at 300 K", "program": "The DFT code and BoltzTraP2 26.3.1"}, "notes": ["A carrier's mass is the harmonic mean over directions.", "The distance to the next band is the least at one k-point, among the states within 0.1 eV of the edge.", "A density-of-states mass gives the effective density of states at 300 K, and can lie under the conductivity mass where a band isn't parabolic.", "Spin–orbit coupling on its heavy atoms can change the masses markedly.", "Values are capped at 50 mₑ. A heavier mass is only rough, and the interpolation's noise can make it far too light.", "Coordinates of k are in the reciprocal axes of the conventional cell.", "The remaining notes are on the crystal's structure and ground state.", "r²SCAN leaves the 4f electron of trivalent Ce at the Fermi level, which can make an insulator a metal. A partly filled 4f shell has several states in r²SCAN, and a calculation can end in one that is up to 0.1 eV per atom above the lowest.", "Without spin–orbit coupling, a narrow gap in r²SCAN+rVV10 of a compound of Sb, Te, Hg or Tl can be too wide as well as too narrow."], "caution": "Some of these results are doubtful; see the notes after them.", "values": {"electron_mass_mₑ": "over 50", "electron_masses_by_direction_mₑ": {"along a": "over 50", "along b": "over 50", "normal to the ab plane": "over 50"}, "electron_density_of_states_mass_mₑ": 26, "effective_density_of_conduction_states_at_300_K_per_cm3": 3.2e+21, "conduction_bottom_at": "zone-boundary point k = (0, 0, 0.5)", "distance_to_the_next_conduction_band_eV": 0.0, "hole_mass_mₑ": 3.5, "hole_masses_by_direction_mₑ": {"at 16° from a": 2.1, "along b": 3.4, "at 16° from the normal to the ab plane": 12}, "hole_density_of_states_mass_mₑ": 4.8, "effective_density_of_valence_states_at_300_K_per_cm3": 2.6e+20, "valence_top_at": "zone-boundary point k = (0, 0, 0.5)", "distance_to_the_next_valence_band_eV": 0.65}, "structure": {"cell": {"a": 7.648, "b": 13.169, "c": 8.158, "beta": 107.95}, "sites": [["Rb", "2a", 0, 0, 0], ["Rb", "4g", 0, 0.3482, 0], ["Tl", "2d", 0, 0.5, 0.5], ["Ce", "4h", 0, 0.1683, 0.5], ["Se", "4i", 0.1985, 0, 0.6962], ["Se", "8j", 0.2465, 0.1847, 0.2959]], "relaxed_in": "r²SCAN+rVV10", "starting_structure": "a calculated one from the Alexandria database"}, "ground_state": {"method": "r²SCAN+rVV10", "program": "dft", "energy_above_hull_meV_per_atom": 27, "magnetic_order": "none"}, "notes_on_the_results": {"notes": ["Electrons, whose edge lies at the zone-boundary point k = (0, 0, 0.5): 89 mₑ along a, 93 along b and 5300 normal to the ab plane, with a harmonic mean of 140. Their density-of-states mass, with all bands and valleys, is 25.6 mₑ. At the edge's own wavevector, the next band lies 0.04 eV higher. Among the states within 0.1 eV of the edge, that vertical distance falls to zero.", "The gap of these bands, 0.57 eV, is well under HSE06's with spin–orbit coupling, 1.06, so their edges may be other states than the real ones, or have other shapes.", "The conduction band may be cerium's 4f, which r²SCAN misplaces.", "The remaining notes are on the crystal's structure and ground state.", "Its Ce comes out tetravalent, with no moment, which is doubtful in a compound without N, O, F or Cl: in our tests Ce was trivalent in all 30 such compounds that had a gap and a measured structure, though most of their formulas ask for that. So the real crystal, if it exists, may have moments on Ce, and then a narrower gap or none, whatever the method's usual error."], "on_the_method": {"known_error": "We have no test on bands as narrow as its electrons' and holes', whose masses depend strongly on the functional, and whose real carriers often hop as small polarons."}}, "run_times": {"this_property": ["r²SCAN+rVV10 single point with band energies, 5 runs (12 atoms, 63 k-points): from 7 s (bands at 32 k-points) to 80 s (bands at 320 k-points) on 16 vCPUs, summing to 3.2 min.", "BoltzTraP2, band interpolation and Boltzmann transport (12 atoms, 15 bands, 338 irreducible k-points): 13 s on 4 vCPUs (AMD EPYC).", "Together these used 52 vCPU-minutes."]}}